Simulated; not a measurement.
{"material": "amorphous Lu₄₀Hf₃₇Al₂₃ oxide", "family": "amorphous high-κ oxides", "design": {"base": "Al", "second": "Hf", "second_percent": 37, "third": "Lu", "third_percent": 40, "fourth": null, "fourth_percent": 0, "nitrogen": 0}, "nominal_atomic_percent": {"Al": 8.57, "Hf": 13.78, "Lu": 14.9, "O": 62.76}, "method": "One cell of this glass, which learned potentials quenched from the melt and DFT then relaxed. One cell's values scatter about the glass's. Springs kept the hot anions from pairing. So fast a quench leaves more disorder than a real glass has, and the composition may really crystallise or unmix. VASP then calculated the cells in r²SCAN+rVV10 at one k-point, without spin. A cell counts as relaxed if no force is over 0.15 eV/Å. A learned potential proposes how the ions follow a strain or a field, and directions in which it slides are pinned. That can leave one cell's modulus a fifth too high. The moduli are Voigt's averages, an upper bound. Neighbours are counted within 1.32 times the cation's usual distance to its three nearest anions, and their means are over the cations. The mean bond length averages each kind of bond's median. The formation energy is from the elements' crystals and molecules, whose runs had their own cutoff and k-meshes, with no correction. The electrons' responses are plain r²SCAN's. The spectrum is of independent electrons on a finer mesh, with the empty bands raised by HSE06's shift. Tauc's line is fitted where α is 30,000 to 200,000 per cm, and no gap is given where it ends well below the cells' lowest transitions. The index is at 633 nm, from ε∞ in a finite field, with that spectrum's dispersion.", "check_against_measurements": {"summary": "Against measurements on dense films and bulk glasses of oxides and oxynitrides, this method's mean error, and its root-mean-square error in a change, were: density 1% low and 5% (45 cases); Young's modulus 18% low and 21% (29 cases); index 1% high and 3% (34 cases); dielectric constant κ 3% low and 37% (76 cases); Tauc gap 13% low and 23% (31 cases, and 1 with no value). Over amorphous materials of all sorts, they were 1% high and 2% for 50 bond lengths, and 1% high and 13% for 53 coordination numbers. No formation energy or thermal conductivity was compared.", "properties": {"density": {"bar": "met", "least_change_taken_as_resolved": "12%"}, "Young's modulus": {"bar": "missed, with an error in a change of 21% (23% among films), against a bar of 11% and 64% for predicting no change", "least_change_taken_as_resolved": "26%"}, "refractive index": {"bar": "missed, with an error in a change of 4.1% among films, against a bar of 3.5% and 19% for predicting no change", "least_change_taken_as_resolved": "7%"}, "dielectric constant κ": {"bar": "missed, with an error in a change of 37% (45% among films), against a bar of 15% and 90% for predicting no change", "least_change_taken_as_resolved": "57%"}, "Tauc gap": {"bar": "missed, with an error in a change of 23%, against a bar of 9% and 39% for predicting no change", "least_change_taken_as_resolved": "26%"}, "mean bond length": {"bar": "missed, with an error in a change of 2.7% among films, against a bar of 2% and 22% for predicting no change", "least_change_taken_as_resolved": "4%"}, "mean coordination number": {"bar": "missed, with an error in a change of 13% (15% among films), against a bar of 10% and 69% for predicting no change", "least_change_taken_as_resolved": "17%"}}}, "atoms_in_the_cell": {"Al": 9, "Hf": 14, "Lu": 15, "O": 64}, "density_g_per_cm3": 8.174, "youngs_modulus_gpa": 140.152, "mean_coordination": 5.921, "mean_bond_length_angstrom": 2.108, "formation_energy_ev_per_atom": -3.64, "static_dielectric_constant": 15.083, "refractive_index": 1.959, "tauc_gap_ev": 5.35, "bulk_modulus_gpa": 127.951, "shear_modulus_gpa": 53.191, "electronic_dielectric_constant": 3.74, "hse06_gap_between_levels_at_gamma_ev": 5.163, "failures": [], "structure_from_the_learned_potential": {"cubic_cell_side_angstrom": 10.923, "positions_angstrom": {"Al": [[7.793, 3.821, 4.026], [4.873, 7.29, 0.434], [7.818, 7.943, 2.062], [2.309, 8.164, 2.22], [4.801, 1.554, 2.325], [1.044, 10.64, 5.345], [5.056, 2.878, 6.975], [5.253, 4.603, 2.302], [4.633, 8.908, 9.111]], "Hf": [[7.355, 5.406, 10.738], [10.546, 2.288, 7.848], [8.988, 1.882, 10.747], [7.459, 8.09, 8.459], [10.373, 9.443, 0.156], [6.218, 0.751, 4.762], [10.316, 9.741, 8.038], [0.738, 1.465, 2.003], [0.651, 7.433, 4.958], [2.208, 4.802, 7.414], [8.669, 8.839, 5.375], [3.071, 10.797, 0.713], [10.434, 4.269, 5.156], [2.761, 2.204, 4.557]], "Lu": [[6.444, 10.3, 0.54], [1.89, 5.18, 2.689], [1.799, 7.186, 10.423], [4.992, 5.844, 8.56], [3.877, 8.592, 6.281], [1.533, 3.692, 10.302], [5.311, 8.938, 3.449], [4.871, 2.673, 10.307], [2.685, 0.896, 8.178], [7.857, 4.119, 7.578], [4.847, 5.417, 5.101], [7.007, 0.632, 8.291], [9.393, 1.125, 4.242], [10.189, 6.397, 8.032], [9.98, 4.937, 1.736]], "O": [[10.639, 8.098, 6.837], [4.718, 2.031, 4.091], [4.764, 1.777, 8.338], [0.989, 10.893, 0.729], [0.7, 0.728, 3.861], [2.343, 0.831, 5.914], [7.447, 8.247, 3.763], [9.464, 3.604, 3.377], [8.392, 4.529, 5.515], [3.27, 7.024, 1.265], [8.565, 3.846, 0.417], [2.902, 1.406, 2.404], [3.858, 7.275, 9.706], [1.144, 5.723, 8.892], [8.567, 9.281, 1.153], [2.085, 7.15, 3.601], [5.806, 4.496, 6.899], [6.441, 4.811, 3.572], [10.093, 8.332, 4.11], [5.223, 3.072, 1.525], [3.538, 9.85, 8.11], [3.559, 3.395, 6.127], [4.242, 9.383, 10.825], [4.809, 0.829, 0.647], [10.249, 2.306, 5.796], [9.667, 1.302, 1.686], [1.556, 2.958, 7.985], [5.894, 0.108, 2.744], [0.787, 5.708, 6.147], [10.648, 2.688, 9.915], [8.423, 6.413, 1.374], [8.543, 2.182, 8.396], [3.471, 4.376, 9.174], [0.562, 0.467, 7.985], [3.269, 9.601, 2.397], [8.264, 9.872, 7.513], [2.727, 1.666, 10.31], [0.863, 8.325, 1.205], [8.098, 7.369, 6.703], [10.07, 4.297, 7.408], [5.079, 10.088, 5.303], [1.858, 9.073, 5.422], [10.855, 5.729, 3.661], [6.289, 4.165, 9.513], [10.283, 10.434, 5.866], [0.987, 3.341, 1.52], [7.501, 2.125, 3.964], [6.069, 8.258, 1.495], [7.077, 1.269, 10.421], [6.356, 7.11, 10.022], [9.314, 8.242, 9.385], [6.417, 1.835, 6.494], [3.826, 4.696, 3.331], [0.739, 8.929, 9.501], [4.712, 7.407, 4.7], [1.386, 3.588, 4.297], [5.453, 7.936, 7.724], [6.313, 9.738, 9.336], [9.606, 0.001, 9.903], [5.548, 5.636, 0.921], [0.897, 5.556, 0.638], [3.556, 6.158, 6.849], [8.266, 5.817, 8.902], [7.922, 10.64, 4.834]]}}, "structure_relaxed_by_dft": {"cubic_cell_side_angstrom": 10.909, "positions_angstrom": {"Al": [[7.783, 3.831, 4.012], [4.874, 7.288, 0.445], [7.825, 7.917, 2.084], [2.314, 8.165, 2.229], [4.786, 1.53, 2.33], [1.037, 10.651, 5.349], [5.056, 2.873, 6.944], [5.261, 4.587, 2.284], [4.629, 8.884, 9.128]], "Hf": [[7.361, 5.414, 10.721], [10.544, 2.28, 7.824], [8.979, 1.879, 10.717], [7.426, 8.081, 8.427], [10.338, 9.393, 0.119], [6.218, 0.757, 4.757], [10.282, 9.748, 8.009], [0.755, 1.44, 1.957], [0.598, 7.445, 4.937], [2.211, 4.785, 7.376], [8.649, 8.839, 5.382], [3.073, 10.749, 0.697], [10.421, 4.282, 5.176], [2.723, 2.193, 4.529]], "Lu": [[6.47, 10.273, 0.569], [1.891, 5.194, 2.693], [1.813, 7.168, 10.41], [4.987, 5.804, 8.555], [3.842, 8.59, 6.304], [1.546, 3.691, 10.273], [5.299, 8.926, 3.459], [4.906, 2.651, 10.301], [2.699, 0.92, 8.171], [7.854, 4.114, 7.583], [4.835, 5.412, 5.092], [6.985, 0.632, 8.278], [9.384, 1.164, 4.177], [10.218, 6.412, 8.068], [9.974, 4.898, 1.735]], "O": [[10.489, 8.087, 6.755], [4.684, 2.002, 4.098], [4.787, 1.762, 8.306], [0.994, 10.873, 0.661], [0.736, 0.76, 3.85], [2.343, 0.84, 5.917], [7.43, 8.235, 3.775], [9.466, 3.57, 3.392], [8.378, 4.511, 5.506], [3.275, 7.008, 1.294], [8.559, 3.835, 0.409], [2.902, 1.385, 2.378], [3.854, 7.241, 9.7], [1.172, 5.674, 8.902], [8.562, 9.26, 1.162], [2.053, 7.167, 3.606], [5.801, 4.491, 6.881], [6.445, 4.834, 3.551], [10.078, 8.41, 4.066], [5.252, 3.039, 1.54], [3.504, 9.839, 8.169], [3.557, 3.393, 6.108], [4.267, 9.3, 10.863], [4.804, 0.795, 0.647], [10.259, 2.31, 5.785], [9.662, 1.289, 1.676], [1.56, 2.947, 7.958], [5.895, 0.104, 2.748], [0.788, 5.734, 6.17], [10.646, 2.68, 9.897], [8.418, 6.394, 1.377], [8.551, 2.165, 8.399], [3.489, 4.33, 9.148], [0.57, 0.464, 8.005], [3.276, 9.602, 2.408], [8.234, 9.853, 7.479], [2.742, 1.682, 10.307], [0.892, 8.354, 1.181], [7.989, 7.355, 6.661], [10.068, 4.299, 7.407], [5.093, 10.079, 5.341], [1.815, 9.07, 5.453], [10.8, 5.75, 3.681], [6.324, 4.151, 9.483], [10.273, 10.462, 5.892], [1.002, 3.335, 1.544], [7.46, 2.143, 3.922], [6.084, 8.216, 1.514], [7.059, 1.282, 10.414], [6.35, 7.111, 10.016], [9.263, 8.267, 9.386], [6.441, 1.861, 6.47], [3.832, 4.681, 3.302], [0.698, 8.815, 9.417], [4.636, 7.409, 4.689], [1.394, 3.638, 4.34], [5.421, 7.938, 7.731], [6.295, 9.733, 9.332], [9.591, 10.904, 9.877], [5.538, 5.606, 0.886], [0.889, 5.56, 0.65], [3.554, 6.154, 6.847], [8.279, 5.836, 8.904], [7.929, 10.646, 4.811]]}}, "run_times": ["melt and quench on the learned potential PET-MAD-S 1.6 (with VASP's single points, to correct its pressure), 6 runs (102 atoms): 10,967 to 13,220 s each on 4 vCPUs (AMD EPYC).", "r²SCAN+rVV10 relaxation in VASP, 6 runs (102 atoms): 1,483 to 3,365 s each on 16 vCPUs (AMD EPYC, Intel Xeon).", "r²SCAN response to a field in VASP, 4 runs (102 atoms): 1,562 to 7,819 s each on 16 vCPUs (AMD EPYC, Intel Xeon).", "r²SCAN+rVV10 force constants in VASP, 4 runs (102 atoms): 890 to 2,291 s each on 16 vCPUs (AMD EPYC, Intel Xeon).", "r²SCAN+rVV10 elastic constants in VASP, 6 runs (102 atoms): 1,748 to 3,504 s each on 16 vCPUs (AMD EPYC, Intel Xeon).", "HSE06 levels in VASP, 4 runs (102 atoms): 334 to 1,114 s each on 16 vCPUs (AMD EPYC, Intel Xeon).", "r²SCAN optical spectrum in VASP, 4 runs (102 atoms): 1,200 to 2,764 s each on 16 vCPUs (AMD EPYC, Intel Xeon)."]}